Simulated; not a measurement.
{"formula": "C6H6CoN8O4", "space_group": "C2/c", "property": "electric field gradients and quadrupole couplings", "method": {"name": "r²SCAN+rVV10", "program": "dft", "known_error": "In our tests on 74 crystals, none a known magnet or with a U, 83 quadrupole couplings lay typically 10% from the measured ones, but small ones can be far off, and in four salts with nearly degenerate d orbitals Fe's Mössbauer splittings were mostly 1.6 to 3 times too large."}, "notes": ["The gradients are for atoms at rest. Vzz is the tensor's principal value of largest size. A coupling is the size of eQVzz/h, for the isotope's tabulated quadrupole moment Q (Stone, IAEA, INDC(NDS)-0833, 2021). A site's number counts its element's sites in the structure's order.", "The gradients are those of the magnetic state, whose order, uneven filling of the orbitals or slight distortion can give a site a gradient or an asymmetry that the structure's symmetry forbids. Where it makes a site's atoms differ, the largest is given. An NQR line leaves out the hyperfine field of that order, which would split it.", "Our tests had no ²H, and no ¹⁴N in a molecule. Where water or a CH₃, NH₃ or NH₄ group turns, a measured coupling is an average, and can be far smaller.", "The remaining notes are on the crystal's structure and ground state.", "Without a U, the gap in r²SCAN+rVV10 of a compound with moments on an open d shell can be several times too narrow.", "r²SCAN+rVV10 can choose the wrong magnetic order, or give one to a crystal that really has none."], "caution": "The crystal's structure or ground state is in some doubt; see the notes after the results.", "values": {"sites": {"Co": {"Vzz_1e21_V_per_m2": -16.2, "asymmetry": 0.35, "Vzz_axis": "along a", "isotope": "59Co", "quadrupole_coupling_size_MHz": 165, "highest_NQR_line_MHz": 34.8}, "C1": {"Vzz_1e21_V_per_m2": 3.53, "asymmetry": 0.19}, "C2": {"Vzz_1e21_V_per_m2": 4.04, "asymmetry": 0.24}, "C3": {"Vzz_1e21_V_per_m2": -2.78, "asymmetry": 0.41}, "O1": {"Vzz_1e21_V_per_m2": -13.2, "asymmetry": 0.62, "isotope": "17O", "quadrupole_coupling_size_MHz": 8.18, "highest_NQR_line_MHz": 2.3}, "O2": {"Vzz_1e21_V_per_m2": -12.6, "asymmetry": 0.54, "isotope": "17O", "quadrupole_coupling_size_MHz": 7.78, "highest_NQR_line_MHz": 2.22}, "N1": {"Vzz_1e21_V_per_m2": -8.99, "asymmetry": 0.66, "isotope": "14N", "quadrupole_coupling_size_MHz": 4.44, "highest_NQR_line_MHz": 4.06}, "N2": {"Vzz_1e21_V_per_m2": -7.2, "asymmetry": 0.63, "isotope": "14N", "quadrupole_coupling_size_MHz": 3.56, "highest_NQR_line_MHz": 3.23}, "N3": {"Vzz_1e21_V_per_m2": -4.99, "asymmetry": 0.72, "isotope": "14N", "quadrupole_coupling_size_MHz": 2.47, "highest_NQR_line_MHz": 2.29}, "N4": {"Vzz_1e21_V_per_m2": -9.47, "asymmetry": 0.45, "isotope": "14N", "quadrupole_coupling_size_MHz": 4.68, "highest_NQR_line_MHz": 4.03}, "H1": {"Vzz_1e21_V_per_m2": 2.58, "asymmetry": 0.08, "isotope": "2H", "quadrupole_coupling_size_MHz": 0.179, "highest_NQR_line_MHz": 0.138}, "H2": {"Vzz_1e21_V_per_m2": 2.65, "asymmetry": 0.08, "isotope": "2H", "quadrupole_coupling_size_MHz": 0.183, "highest_NQR_line_MHz": 0.141}, "H3": {"Vzz_1e21_V_per_m2": 2.81, "asymmetry": 0.08, "isotope": "2H", "quadrupole_coupling_size_MHz": 0.194, "highest_NQR_line_MHz": 0.15}}}, "structure": {"cell": {"a": 14.333, "b": 8.017, "c": 9.486, "beta": 118.39}, "sites": [["Co", "4e", 0, 0.0452, 0.25], ["C", "8f", 0.0258, 0.2269, 0.5447], ["C", "8f", 0.0918, 0.3538, 0.6751], ["C", "8f", 0.2158, 0.1232, 0.2551], ["O", "8f", 0.0303, 0.1301, 0.9233], ["O", "8f", 0.0287, 0.2348, 0.415], ["N", "8f", 0.169, 0.4813, 0.0408], ["N", "8f", 0.1644, 0.0444, 0.3195], ["N", "8f", 0.1815, 0.4152, 0.6597], ["N", "8f", 0.2383, 0.0424, 0.9461], ["H", "8f", 0.0407, 0.4596, 0.6647], ["H", "8f", 0.1209, 0.2988, 0.7934], ["H", "8f", 0.1815, 0.1977, 0.1478]], "relaxed_in": "r²SCAN+rVV10", "starting_structure": "a measured one from the Crystallography Open Database"}, "ground_state": {"method": "r²SCAN+rVV10", "program": "dft", "energy_above_hull_meV_per_atom": 276, "magnetic_order": "ferromagnetic", "kind_of_order_is_decided_in_this_method": false}, "notes_on_the_results": {"notes": ["By Löwdin's projections, Co's d orbitals hold 7.24 electrons, and dxy + dx²−y² − (dxz + dyz)/2 − dz² is −0.57, with z along the axis of Vzz. These counts move charge from anions to cations, so they compare only between sites with like neighbours, and to about 0.03 electron. A positive imbalance makes Vzz more positive, but uneven p orbitals, which aren't counted, often outweigh it.", "The remaining notes are on the crystal's structure and ground state.", "The magnetic order is undecided, since the lowest states are too close to rank with confidence."]}, "run_times": {"this_property": ["r²SCAN+rVV10 single point with electric field gradients (50 atoms, 96 k-points, spin-polarised): 2.1 min on 16 vCPUs (AMD EPYC).", "r²SCAN+rVV10 single point (50 atoms, 96 k-points, spin-polarised): 2.3 min on 16 vCPUs (AMD EPYC).", "Together these used 70 vCPU-minutes."]}}